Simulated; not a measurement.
{"formula": "Tl2CeOs3O12", "space_group": "R-3m", "property": "magnetic ground state among collinear orders", "method": {"name": "r²SCAN", "program": "dft", "known_error": "On oxides and halides that come out as metals without a U in our tests, it told rightly whether a magnet has a net moment or is an antiferromagnet in 25 of 44, and gave moments to 32 of 38 that have no magnetic order. Its competing phases and elements may have used any of our builds. Put on one zero, their energies agreed within 0.13 meV per atom in nine of ten, but about one magnetic run in fifty ended in another state."}, "notes": ["The moments are spins alone, and a site's is that within a sphere whose radius is about 0.4 of its atom's shortest bond. That holds only a third to three quarters of a 4d or 5d ion's spin.", "A label such as O2 counts that element's sites, in the structure's order.", "The values with spin–orbit coupling rest on a further run, with no atom moved and the spins started along c. All the others leave it out.", "r²SCAN leaves the 4f electron of trivalent Ce at the Fermi level, which can make an insulator a metal. A partly filled 4f shell has several states in r²SCAN, and a calculation can end in one that is up to 0.1 eV per atom above the lowest.", "Without a U, r²SCAN can turn an insulating oxide or halide with moments into a metal.", "The magnetic orders were compared without spin–orbit coupling, which is strong on Os, and can change which is lowest.", "r²SCAN can give a metal moments that are too large, or that the real one lacks, and can choose the wrong order."], "caution": "Some of these results are doubtful; see the notes after them.", "structure": {"cell": {"a": 7.223, "c": 18.669}, "sites": [["Tl", "6c", 0, 0, 0.346], ["Ce", "3a", 0, 0, 0], ["Os", "9d", 0.5, 0, 0.5], ["O", "18h", 0.124, 0.876, 0.1738], ["O", "18h", 0.1516, 0.8484, 0.9346]], "relaxed_in": "r²SCAN", "starting_structure": "a calculated one from the Alexandria database"}, "values": {"magnetic_order": "antiferromagnetic", "kind_of_order_is_decided_in_this_method": true, "net_moment_μB_per_formula_unit": 0.0, "site_moments_μB": {"Os": [0.54, -0.54, 0.0], "O2": [0.12, -0.12, 0.0]}, "with_spin_orbit": {"sizes_of_spin_moments_μB": {"Os": {"from": 0.0, "to": 0.46}}}, "without_it_on_the_same_k_points": {"sizes_of_spin_moments_μB": {"Os": {"from": 0.0, "to": 0.53}}}, "list_of_orders": [{"order": "spins opposed in 2/3 of the Os–Os pairs at 7.21 Å and 2/3 at 7.50 Å", "energy_meV_per_magnetic_atom": -23}, {"order": "the ground state's order (spins opposed in 2/3 of the Os–Os pairs at 7.21 Å and 1/3 at 7.50 Å)", "energy_meV_per_magnetic_atom": -23}, {"order": "no moments", "energy_meV_per_magnetic_atom": 0}]}, "ground_state": {"method": "r²SCAN", "program": "dft", "energy_above_hull_meV_per_atom": 97}, "notes_on_the_results": {"notes": ["By their coarse meshes of k-points, the list's energies can be several meV off.", "Spins are opposed in 2/3 of the Os–Os pairs at 7.22 Å and in 1/3 at 7.49 Å. The spins form alternating (101) layers, 5.9 Å apart.", "This is the lowest state found from eight collinear starts. The list's distances and energies, per magnetic atom, are from rougher runs with fewer k-points, on the structure relaxed from parallel spins. With the two compared states relaxed and with the full k-points, this state lies 16.1 meV per magnetic atom below the state without moments. The order that is lowest in the list has no final run to set against this one, so the pattern of the opposed spins is in doubt. The atoms that count as magnetic here are 1/3 of the Os.", "In its magnetic order, a distortion shifts atoms by up to 0.03 Å, which is averaged out in the structure that is given."]}}